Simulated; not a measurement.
{"formula": "Cu3VS4", "space_group": "P-43m", "property": "point defect", "of": {"defect": "V vacancy"}, "method": {"name": "HSE06 supercell at one k-point, with the atoms held where r²SCAN left them after a search in PBEsol, and corrected for its size", "program": "VASP 6.6.1, with our DFT code for the band gap and the permittivities, and pydefect 0.10.1 for the correction", "known_error": "This sort of defect wasn't checked systematically, but donors' levels deeper than 0.1 eV were 0.3 eV from measured ones on average, and anion vacancies' 0.5 eV."}, "notes": ["At a charge of −3 or above, the vacancy's holes can bond the anions around it in many ways. So further starting structures brought those anions together, or moved one towards the empty site. The most promising new structures, if any, were also relaxed in r²SCAN, and count where it finds them clearly lower. A still lower one isn't ruled out.", "Each charge's spin was chosen at a k-point that splits degenerate levels, and in PBEsol unless another came close there, so a higher one may be the true one.", "The remaining notes are on the crystal's structure and ground state.", "r²SCAN puts Cu's and Ag's filled d levels too high, so such a compound's gap is typically 0.6 to 1.1 eV too narrow, and can close."], "caution": "Some of these results are doubtful; see the notes after them.", "values": {"host_band_gap_eV": 2.04, "stable_charges": [0, -1, -2], "further_charges_may_be_stable": true, "transition_levels": [{"charges": "0/-1", "above_valence_band_eV": 0.75, "below_conduction_band_eV": 1.28}, {"charges": "-1/-2", "above_valence_band_eV": 1.53, "below_conduction_band_eV": 0.51}]}, "structure": {"cell": {"a": 5.375}, "sites": [["Cu", "3c", 0, 0.5, 0.5], ["V", "1b", 0.5, 0.5, 0.5], ["S", "4e", 0.2632, 0.2632, 0.2632]], "relaxed_in": "r²SCAN", "starting_structure": "a measured one from the Crystallography Open Database"}, "ground_state": {"method": "r²SCAN", "program": "our DFT code", "energy_above_hull_meV_per_atom": 0, "magnetic_order": "none"}, "notes_on_the_results": {"notes": ["Charges from +1 to −5 were calculated, in a supercell of 64 atoms whose images lie 10.8 Å apart. There, at one mean-value k-point, away from Γ, VASP relaxed 37 defect structures with PBEsol, and then, with r²SCAN, the best at each charge that the defect held. A relaxation stops, often at its first step in the second functional, once it is predicted to gain under 4 meV more in the first or 8 meV in the second, and that gain is counted. One that runs out of steps may have up to 50 meV left. The size correction (after Kumagai and Oba) uses a static permittivity of 7.2.", "VASP then ran HSE06 on four of the defect's structures and on the perfect cell, with the atoms held. Those are the states that were stable in r²SCAN or might become so, and the hybrid hasn't tested any other charge. The valence-band top is the perfect cell's highest level, moved by r²SCAN's step from its k-point to the true top, and the gap of 2.0 eV is HSE06's by our DFT code.", "As the Fermi level rises through the gap, the defect's charge goes from 0 to −1, then −2. (0/−1) lies 0.75 eV above the valence-band top and 1.28 eV below the conduction-band bottom. (−1/−2) lies 1.53 eV above the valence-band top and 0.51 eV below the conduction-band bottom. No positive state was found to be stable in the gap (though the crossing (+1/0) lies only 0.32 eV inside the valence band).", "Counting from the valence-band top, the study from r²SCAN's energies, in the same gap, has (+1/0) at 0.32 eV; (0/−1) at 1.05 eV; (−1/−2) at 1.71 eV.", "At a charge of −2, with three unpaired electrons, its 4 nearest S (at first 2.20 Å away) move about 0.05 Å outwards, and its 6 nearest Cu (at first 2.69 Å away) move about 0.15 Å inwards. At a charge of −1, with two unpaired electrons and 54% of the atoms' spin on two S and two Cu, its 4 nearest S (at first 2.20 Å away) move about 0.05 Å outwards, and its 6 nearest Cu (at first 2.69 Å away) move about 0.15 Å inwards. At a charge of 0, with one unpaired electron and 64% of the atoms' spin on one S and three Cu, its 4 nearest S (at first 2.20 Å away) move by under 0.05 Å on average, and its 6 nearest Cu (at first 2.69 Å away) move about 0.15 Å inwards.", "The study in r²SCAN has these doubts, which the hybrid hasn't tested. With the Fermi level at the conduction-band bottom, Cu on V's site and a distant vacancy of Cu together cost 0.9 eV less, so there this vacancy may turn into such a pair."]}, "run_times": {"this_property": ["Our DFT code, r²SCAN single point (8 atoms, 54 k-points): 7 s on 4 vCPUs (AMD EPYC).", "Our DFT code, HSE06 single point with band energies (8 atoms, 5×5×5 k-mesh, bands at 4 k-points): 64 s on 16 vCPUs (AMD EPYC).", "Our DFT code, r²SCAN single point with band energies (8 atoms, 128 k-points, bands at 4 k-points): 7 s on 4 vCPUs (AMD EPYC).", "Our DFT code, r²SCAN DFPT Γ-point phonons, permittivity and Born charges with their ground state (8 atoms, 5×5×5 k-mesh, further k-points of its own for the field's response): 19 s on 16 vCPUs (AMD EPYC).", "pydefect, finite-size charge corrections, 49 runs: 2 to 4 s each on 4 vCPUs, summing to 2.1 min.", "Its runs, timed or not, include those on the perfect crystal, and the semilocal search for the defect's structures."]}}